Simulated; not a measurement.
{"film": "NiSi", "face": "NiSi(010)", "precursor": "Ni(Me-amd)2", "co_reactants": ["SiH3Cl"], "abbreviations": {"HMe-amd": "N,N'-dimethylacetamidine, C4H10N2", "Me-amd": "N,N'-dimethylacetamidinate, C4H9N2"}, "about": "A calculated cycle of thermal atomic layer deposition (ALD), in growth on one face of the film itself, so it says nothing of nucleation on another material. Its values are calculated, and use a measurement only where they say so. The precursor and the process may never have been tried, and volatility wasn't calculated. * marks an adsorbed species, (g) a gas and (s) a solid. Formulas show which atoms are joined, and no multiple bonds.", "caveat": "In rev-vdW-DF2's tests of this slab with Cl, CO and an adatom, a finer k-mesh than the energies' moved an energy of adsorption by up to 0.01 eV (0.9%), a wider cell (where the site was the same) by 0.05 eV (3.9%), and more held layers by 0.03 eV (2.3%), where the percentages are of those energies' mean size. Large adsorbates in the wide cell also shift the top atoms sideways, by up to 0.5 Å, which those tests don't cover. ", "series": ["Thermal ALD on NiSi(010) with SiH3Cl, in which the metal's precursor changes", "Thermal ALD on NiSi(010) from Ni(Me-amd)2, in which the co-reactant changes", "Thermal ALD from Ni(Me-amd)2 and SiH3Cl, in which the film or its face changes"], "method": {"slab": "The slab was cut from the crystal at rev-vdW-DF2's lattice (a = 5.156, b = 3.364, c = 5.600 Å), and is 6.7 Å thick, with its lowest 40% of atoms held and Ni and Si outermost. In rev-vdW-DF2 its surface energy is 16% above that of the lowest face that was tried, (111), at chemical potentials midway between those of the film's equilibria with its two neighbouring solids.", "dft": "Plane-wave PAW DFT in our DFT code. Each adsorbed fragment and each step was calculated alone on a slab about 11 to 14 Å wide. Learned potentials proposed poses and paths, and rev-vdW-DF2 gave the structures and the adsorbates' harmonic vibrations. r²SCAN+rVV10, optB88-vdW and RPBE are single points on those. optB88-vdW is close kin to rev-vdW-DF2, so their agreement shows little. RPBE has no dispersion, and can leave a molecule unbound on those structures, which acts as a false barrier to its landing, so its kinetics means little for bulky precursors.", "network": "The steps were listed by rule: the loss of each ligand, the scissions of small fragments, chosen transfers of H and of ligands, and the ways to volatile products. A step outside that list may be faster. A metal complex or silane that any of our cycles doses is taken only in the pose in which it lands, even where a step makes it on the face. Some have a form that is lower by 0.2 to about 2 eV, so such a step can be far too slow. A larger ligand breaks down only by the one or two routes that a rough search with the learned potential PET-MAD found easiest, and takes H in one order. That choice matters: for one Ru precursor, adding other cycles' carbon fragments cut the growth 7 to 600 times, and the precursor's own deposition thousands of times.", "rates": "Harmonic transition-state theory, on the adsorbates' own modes less a saddle's lowest, with those under 50 cm⁻¹ raised to that, and ideal gases with their full entropy. There's no tunnelling, and equivalent paths count once. Diffusion and a molecule's landing in its adsorbed state are assumed to have no barrier. An atom joins or leaves a solid, with no barrier, as a bare adatom. On a flat face a lone one usually lies well above the solid, so the last ligand may leave more easily at a real step or island. A metal atom can also do so with one of the face's O, as at a kink, and in a further run with one halogen. Either can give etching, which may or may not be real. Where DFT's layers of a compound film's own elements, or of Al or Zn, gather into islands, atoms also pass straight between those and the solids, which can speed etching as well as growth, though a step's values are a lone adatom's. Other atoms first have to leave theirs.", "simulation": "Our own mean-field rate equations, with 15 sites a nm² and nothing fitted to measurements, ran from the clean face for up to 100 cycles. Residues can go on building up for thousands, so even a growth that isn't marked as still changing may later fall, or stop. By-products never return, one with a metal, Si or B but no C or H leaves no faster than its vapour pressure in that functional allows (where it isn't also a reactant, and the calculated solids and 100 Pa of O2 can make it up; RPBE's is often many powers of ten above the others', and can give false etching), and the face keeps its structure. In a cycle, residues stay on top and block the face, and a solid that their chemical potentials favour is only noted. The precursor was also run by itself, on the steps that all its cycles on this face share, and once more with its metal's carbides, nitrides, oxides and phosphides free to grow and one atomic layer of the film within reach. Any carbon of its own can also become graphite, with no barrier, in a third such run, and in no other. In those three its own O, and its N except on a nitride, are crowded as its other fragments are. No other solid has a surface of its own, so the model can miss the growth of an oxide that ends a real window. The cycles ended sooner only where they repeated exactly, or were very slow to integrate. Any others are marked as still changing if their deposit varied by over 5% plus 0.005 atoms a nm² in the last 30, unless they swing. A swing's mean can depend on the time steps. The metal and each calculated compound of the film's two elements can grow, with no barrier to nucleation or to mixing, though a bare metal atom reaches a compound only through its pure solid, and one atomic layer of the earlier film can react in each cycle, or in the whole of a reactant's run by itself. Many windows rest on that depth. Si or B that nothing takes up stays adsorbed, so its dose limits itself by assumption. Bare foreign adatoms that are under 1e-20 a site name no solid, unless the face also holds islands of them, or bare carbon chains.", "crowding": "A fragment's binding weakens as in DFT's layers of it, or of one with the same two or more atoms other than H, and steeply beyond the densest, which a small cell can make too sharp for a large ligand. Any other, and NH3, is raised by the layer's spreading pressure times its van der Waals footprint, and if it's volatile by at most its binding. Any attraction in DFT's layers is left out, unless single atoms gather into islands. A gas with a calculated vapour pressure counts as volatile above 1e-4 Pa, a sharp switch that can itself start or stop the growth. Only this cycle's own layers lend their curves, so another cycle on this face may crowd the same fragment differently. A molecule that may lie on top of the layer takes almost no room, so one that evaporates slowly can pile up past a layer. A metal complex's saddle is raised as its reactants are, and any other by the mean of its two sides. There are no hydrogen bonds between unlike species, so NH3 and H2O are hindered too much. In 5678 of our rev-vdW-DF2 calculations of a fragment or a saddle in a layer of another, made after this rule was chosen, the mean rise was 0.52 eV, and 0.80 eV by this rule, whose mean error was 0.50 eV (77% of the rises' mean size). 40% of those layers were of O, CO, Cl or F, and 75% on pure metals. A full layer can jam, since a step's products need their whole size in it, which can give a false lack of growth. Growth can be very sensitive to those sizes: making one residue 7% smaller cut one cycle's a hundredfold, and giving fragments that differ only in H their own sizes, in place of one, moved some onsets by over 200 K, in several functionals alike. The model also assumes that H crowds only H, that bare metal atoms crowd only each other, that a co-reactant's own O, N, halogen, Si, B, Al or Zn species crowd only each other (but for O beside a halide or oxide precursor), and that all the rest crowd each other. In DFT's layers those groups do crowd each other. The assumption stands in for a real layer's defects and for reactions on top of it, so the groups' amounts can add up to more than a real face holds. One further run has a single group. Where a layer was calculated in two cells, and its lone fragment binds more strongly in the wider one than in the narrower, that gain is left out, as is any smaller repulsion."}, "checks_against_measurements": ["This model missed our pass mark against published processes (70% of each outcome right, and temperatures within 50 K, better than guessing their median and 75% in order). So did an earlier version, whose cases guided its changes. It ran at its own doses, on flat faces, and is fitted to no case, but wasn't built blind to any. Growth counted, self-limited or not, at any temperature that the paper tried, unless one foreign solid stayed favoured. The figures are rev-vdW-DF2's. Its new cases are too few for a pass. Of 6 processes that grew the metal, it grew it in 3, but all of those are just old cases with one more dose. In 6 that grew an oxide or a nitride, it grew no metal, but nothing else either. Many of the published ones are only upper bounds, and one is disputed. On the old cases, which are no test of the changes, it grew the metal in 19 of the 24 that did (RPBE in 4, and rev-vdW-DF2 in 2 if every adsorbate crowds every other), and wrongly in 3 of the 11 that didn't. It was off by 78 K (16%; +58 K) in 18 lowest reported temperatures of growth, against 47 K for guessing, and by 267 K (50%; +255 K) in 8 of decomposition, or 126 K (24%; +37 K) with graphite, against 86 K. Temperatures outside 50 to 650 °C count as those ends, and without graphite 9 of the 15 precursors didn't decompose below 650 °C. Most of the processes that grew the metal burn the ligands of Ru, Rh or Ir, and none confirms the model's growth from a chloride, or of a silicide or an aluminide.", "The model also missed our pass mark on published processes for Co, Cu, Ni, Pt, W and four nitrides, with no silicide or aluminide among them. They were listed beforehand, but the model was then changed after runs on closely related cycles, and a few weren't calculated. In rev-vdW-DF2 it grew the metal in 13 of 15 that did (7 if every adsorbate crowds every other, and 4 in RPBE), though two of those were only a Cu precursor's own decomposition. The count stayed at 13 until more of nitrogen's steps were added, which made it 14, but that came after these results had been seen, so the gain is no test. It grew the metal in just 2 of 12 more that had been set aside as poorer tests. It grew a conducting nitride in 2 of 10 that did, and only from 450 °C. Of 28 that gave an oxide, another nitride or nothing, it wrongly grew the conductor in 11 (4 with that crowding), and nothing in 14. With O₂ or O₃ as the only co-reactant, all 12 processes of Co, Cu, Ni and W really gave oxides, but it gave the metal in 7. It was off by a mean 122 K (23% of the absolute temperature; +89 K with its sign) in 11 lowest reported temperatures of growth, most of all on the nitrides, against 79 K for guessing their median. In 11 temperatures of decomposition, many only bounds and none on Cu or Ni, it was off by 264 K (51%; +264 K), or 135 K (26%; +84 K) with graphite, against 66 K. Those figures count as 650 °C the 2 that didn't grow below that, and the 7 that didn't decompose (1 with graphite).", "Against the tabulated enthalpies of 26 whole reactions of 12 precursors (halides, carbonyls and RuO₄), for each molecule of precursor, the mean absolute error was 1.57 eV (47% of the mean size) in rev-vdW-DF2, 1.59 (47%) in r²SCAN+rVV10, 1.94 (57%) in optB88-vdW and 1.76 (52%) in RPBE. Every one was too far uphill in every method, so the methods' spread doesn't show this error. VASP repeated three of them in all but RPBE, and was a further 0.05 to 0.36 eV uphill (2% to 13% of the error). In rev-vdW-DF2, 93 differences between them of over 0.3 eV (5.1 on average) were 15% off, and 95% had the right sign. So rev-vdW-DF2 missed our pass mark (0.5 eV and 15%). For 3 that burn two precursors' ligands, the mean absolute error was 5.53 eV (8.9% of the mean size) in rev-vdW-DF2, 4.46 (7.1%) in r²SCAN+rVV10, 5.67 (9.1%) in optB88-vdW and 4.88 (7.8%) in RPBE. So rev-vdW-DF2 missed our pass mark (the same).", "Against 15 barriers of small molecules on Ru, Rh, Ir and NiAl, derived from measurements (three are those of functionals that match molecular beams, one of them RPBE), the mean absolute error was 0.41 eV (46% of the mean size) in rev-vdW-DF2, 0.50 (55%) in r²SCAN+rVV10, 0.35 (39%) in optB88-vdW and 0.16 (18%) in RPBE. On average rev-vdW-DF2 put the 7 from the gas 0.56 eV (77%) too low, the 5 splittings on the surface 0.29 eV (31%) too low and the 3 recombinations 0.28 eV (22%) too high. In rev-vdW-DF2, 29 differences between them of over 0.2 eV (0.87 on average) were 58% off, and 86% had the right sign. So rev-vdW-DF2 missed our pass mark (0.2 eV and 25%, with differences under 50% off and 85% right in sign). RPBE met it. Trends between faces are barely tested. No measured case had a halogen, a precursor or a large ligand, or was on Mo or a silicide.", "Against 9 binding energies of H, O and small molecules on Ru, Rh and Ir, derived from measurements, the mean absolute error was 0.33 eV (29% of the mean size) in rev-vdW-DF2, 0.49 (43%) in r²SCAN+rVV10, 0.33 (29%) in optB88-vdW and 0.29 (25%) in RPBE. In rev-vdW-DF2, all of them were too strong. RPBE's error is mostly that of NH₃ and two alkanes, which it binds too weakly or not at all. So rev-vdW-DF2 missed our pass mark (0.2 eV and 25%, with differences under 50% off and 85% right in sign). Trends between faces are barely tested. No measured case had a halogen, a precursor or a large ligand, or was on Mo or a compound."], "this_network": {"fragments": 89, "steps": {"with a saddle": 132, "with no saddle on their lowest proposed path": 6, "with an estimated top": 5, "dropped, since a fragment of theirs falls apart by itself": 1}, "layers": 18}, "how_steps_are_given": "All are for the bare face, and count from reactants that lie apart, so crowding changes them. A rate is the constant times each reactant's coverage, and a landing's is for one site at its dose's pressure. The lists of fastest steps rank only scissions, chosen transfers and desorption, and not additions or most other reverse steps, which may be faster.", "cycle": {"simulation": "rev-vdW-DF2's at 125 °C", "outcome": "self-limited growth, off the film's composition, with solid Si3N4 favoured", "its mean cycle's balance for each Ni atom, to two figures, without traces but with side reactions, which an endless supply of gas can make huge": "Ni(Me-amd)2(g) + 4 SiH3Cl(g) → NiSi2(s) + 0.4 HMe-amd(g) + 1.6 CH3NC(CH3)NCH2(g) + 2 SiCl2(g) + 6.5 H2(g)", "doubt": "On a real face they may stay, or react in another way.", "route": "One closed route along that cycle's net flows, for one unit of NiSi2. Others run beside it, so its net reaction needn't be the balance.", "net": {"reaction": "Ni(Me-amd)2(g) + 4 SiH3Cl(g) → NiSi2(s) + 2 CH3NC(CH3)NCH2(g) + 2 SiCl2(g) + 7 H2(g)", "electronic energy, and free energy at 200, 300 and 400 °C with each gas at 1 bar, in eV": {"rev-vdW-DF2": [3.03, -1.13, -1.87, -2.62], "r²SCAN+rVV10": [4.04, -0.12, -0.86, -1.61], "optB88-vdW": [3.37, -0.79, -1.53, -2.28], "RPBE": [3.08, -1.08, -1.81, -2.56]}, "by_other_methods": {"about": "Enthalpy at 298 K, partly from measurement. The gases and the solid's free atoms are in each method, in Gaussians, with rev-vdW-DF2's vibrations. It has no spin–orbit coupling, whose lowering of a heavy atom would put deposition further downhill. No rate or simulation uses it. Against the tabulated enthalpies of 12 reductions of gaseous halides and oxides by H₂, the mean absolute error was 0.46 eV (20% of the mean size) in ωB97M-V, 0.55 (23%) in ωB97M(2) and 0.35 (15%) in CCSD(T). So ωB97M-V missed our pass mark (0.5 eV and 15%). On the 26 reactions by which the slabs' methods were checked, the mean absolute error was 0.72 eV (21% of the mean size) in ωB97M-V, 0.85 (25%) in ωB97M(2) and 0.32 (9.4%) in CCSD(T). On the 3 that burn ligands, the mean absolute error was 1.68 eV (2.7% of the mean size) in ωB97M-V, 1.68 (2.7%) in ωB97M(2) and 0.32 (2.1%) in CCSD(T) (on the 1 that gave a value). No scored case had Rh or Ir. The double hybrid ωB97M(2) can break down on Ni and Co complexes: it gives 4.0 eV for Ni(CO)4 → Ni + 4 CO, over twice CCSD(T)'s 1.9. No scored case had Co.", "enthalpy_at_25_°C_eV": {"CCSD(T)": 3.17, "ωB97M-V": 2.77, "ωB97M(2)": 3.78}}}, "doses": [{"dose": "Ni(Me-amd)2", "sum": "Ni(Me-amd)2(g) + 2 SiCl* → NiSi(s) + 2 CH3NC(CH3)NCH2(g) + SiCl2(g) + 2 H*", "steps": [{"step": "Ni(Me-amd)2(g) → Ni(Me-amd)2*", "rev-vdW-DF2": [-4.97, 0.0, 3.7, 3.7, 3.7], "r²SCAN+rVV10": [-5.52, 0.0, 3.7, 3.7, 3.7], "optB88-vdW": [-4.86, 0.0, 3.7, 3.7, 3.7], "RPBE": [-2.9, 0.0, 3.7, 3.7, 3.7]}, {"step": "Ni(Me-amd)2* → Ni(Me-amd)* + Me-amd*", "note": "Its lowest proposed path had no saddle. Any further barrier is the height of a pose on that path over the lowest one.", "rev-vdW-DF2": [-1.27, 0.0, 13.0, 13.1, 13.1], "r²SCAN+rVV10": [-1.49, 0.0, 13.0, 12.8, 12.7], "optB88-vdW": [-1.31, 0.0, 13.0, 13.1, 13.1], "RPBE": [0.0, 13.0, 13.1, 13.1], "log10_prefactor": 13.1}, {"step": "Ni(Me-amd)* → Ni* + Me-amd*", "rev-vdW-DF2": [-0.24, 0.5, 8.0, 8.9, 9.6], "r²SCAN+rVV10": [-0.26, 0.65, 6.4, 7.6, 8.4], "optB88-vdW": [-0.26, 0.47, 8.3, 9.2, 9.8], "RPBE": [-0.3, 0.39, 9.2, 9.9, 10.4], "bonds_at_the_saddle": "Ni–N 3.67 Å", "log10_prefactor": 13.3}, {"step": "Me-amd* → CH3NC(CH3)NCH2* + H*", "times": "2", "rev-vdW-DF2": [-0.35, 1.18, 1.9, 3.7, 5.1], "r²SCAN+rVV10": [-0.51, 1.19, 1.8, 3.6, 5.0], "optB88-vdW": [-0.34, 1.22, 1.5, 3.4, 4.8], "RPBE": [-0.2, 1.48, -1.4, 1.1, 2.8], "bonds_at_the_saddle": "C–H 1.64 Å", "log10_prefactor": 14.1}, {"step": "CH3NC(CH3)NCH2* → CH3NC(CH3)NCH2(g)", "times": "2", "rev-vdW-DF2": [3.85, 3.85, -20.0, -13.1, -8.2], "r²SCAN+rVV10": [4.38, 4.38, -25.7, -17.7, -12.2], "optB88-vdW": [3.83, 3.83, -19.9, -13.0, -8.1], "RPBE": [2.4, 2.4, -4.6, -0.4, 2.6], "log10_prefactor": 20.8}, {"step": "SiCl* → Cl* + Si*", "rev-vdW-DF2": [0.02, 0.48, 7.3, 8.2, 8.8], "r²SCAN+rVV10": [-0.08, 0.54, 6.7, 7.7, 8.4], "optB88-vdW": [0.05, 0.48, 7.3, 8.2, 8.8], "RPBE": [0.17, 0.63, 5.7, 6.9, 7.7], "bonds_at_the_saddle": "Si–Cl 2.17 Å", "log10_prefactor": 12.4}, {"step": "SiCl* + Cl* → SiCl2*", "rev-vdW-DF2": [0.34, 0.75, 4.2, 5.6, 6.6], "r²SCAN+rVV10": [0.32, 0.84, 3.2, 4.8, 5.9], "optB88-vdW": [0.3, 0.71, 4.6, 6.0, 6.9], "RPBE": [0.4, 0.84, 3.3, 4.9, 5.9], "bonds_at_the_saddle": "Si–Cl 2.30 Å", "log10_prefactor": 12.2}, {"step": "SiCl2* → SiCl2(g)", "rev-vdW-DF2": [2.65, 2.65, -10.0, -5.3, -2.0], "r²SCAN+rVV10": [3.19, 3.19, -15.8, -10.1, -6.1], "optB88-vdW": [2.61, 2.61, -9.6, -4.9, -1.7], "RPBE": [1.91, 1.91, -2.1, 1.2, 3.5], "log10_prefactor": 18.0}, {"step": "Ni* → Ni(s)", "reaction_energy_eV": {"rev-vdW-DF2": 0.43, "r²SCAN+rVV10": 0.46, "optB88-vdW": 0.39, "RPBE": 0.47}}, {"step": "1/2 Ni(s) + Si* → 1/2 NiSi2(s)", "times": "2", "reaction_energy_eV": {"rev-vdW-DF2": -0.22, "r²SCAN+rVV10": -0.22, "optB88-vdW": -0.22}}, {"step": "NiSi2(s) → NiSi(s) + Si*", "reaction_energy_eV": {"rev-vdW-DF2": -0.27, "optB88-vdW": -0.26, "RPBE": -0.25}}]}, {"dose": "SiH3Cl", "sum": "NiSi(s) + 4 SiH3Cl(g) + 2 H* → NiSi2(s) + SiCl2(g) + 7 H2(g) + 2 SiCl*", "steps": [{"step": "SiH3Cl(g) → SiH3Cl*", "times": "4", "rev-vdW-DF2": [-0.96, 0.0, 5.0, 5.0, 4.9], "r²SCAN+rVV10": [-1.14, 0.0, 5.0, 5.0, 4.9], "optB88-vdW": [-0.85, 0.0, 5.0, 5.0, 4.9], "RPBE": [-0.22, 0.0, 3.4, 3.1, 3.0]}, {"step": "SiH3Cl* → SiH2Cl* + H*", "times": "4", "rev-vdW-DF2": [-0.53, 0.11, 12.3, 12.5, 12.6], "r²SCAN+rVV10": [-0.64, 0.16, 11.8, 12.1, 12.2], "optB88-vdW": [-0.57, 0.12, 12.2, 12.4, 12.6], "RPBE": [-0.55, 0.16, 11.8, 12.1, 12.2], "bonds_at_the_saddle": "Si–H 2.23 Å", "log10_prefactor": 13.5}, {"step": "SiH2Cl* → SiHCl* + H*", "times": "4", "rev-vdW-DF2": [-0.67, 0.26, 10.9, 11.3, 11.6], "r²SCAN+rVV10": [-0.91, 0.26, 10.9, 11.3, 11.6], "optB88-vdW": [-0.63, 0.29, 10.6, 11.1, 11.4], "RPBE": [-0.68, 0.31, 10.4, 10.9, 11.3], "bonds_at_the_saddle": "Si–H 2.59 Å", "log10_prefactor": 13.6}, {"step": "SiHCl* → SiCl* + H*", "times": "4", "rev-vdW-DF2": [-0.3, 0.27, 10.1, 10.6, 10.9], "r²SCAN+rVV10": [-0.26, 0.41, 8.6, 9.3, 9.9], "optB88-vdW": [-0.29, 0.28, 10.0, 10.5, 10.9], "RPBE": [-0.29, 0.3, 9.8, 10.3, 10.7], "bonds_at_the_saddle": "Si–H 2.17 Å", "log10_prefactor": 13.0}, {"step": "SiCl* → Cl* + Si*", "values": "as above"}, {"step": "SiCl* + Cl* → SiCl2*", "values": "as above"}, {"step": "SiCl2* → SiCl2(g)", "values": "as above"}, {"step": "NiSi(s) + Si* → NiSi2(s)", "reaction_energy_eV": {"rev-vdW-DF2": 0.27, "optB88-vdW": 0.26, "RPBE": 0.25}}, {"step": "2 H* → H2*", "times": "7", "rev-vdW-DF2": [0.8, 1.15, 1.7, 3.8, 5.2], "r²SCAN+rVV10": [1.01, 1.35, -0.4, 2.0, 3.7], "optB88-vdW": [0.84, 1.24, 0.8, 3.0, 4.6], "RPBE": [0.77, 1.17, 1.5, 3.6, 5.1], "bonds_at_the_saddle": "H–H 1.38 Å", "log10_prefactor": 13.9}, {"step": "H2* → H2(g)", "times": "7", "rev-vdW-DF2": [0.1, 0.1, 13.0, 13.1, 13.1], "r²SCAN+rVV10": [0.2, 0.2, 13.0, 13.1, 13.1], "optB88-vdW": [0.05, 0.05, 13.0, 13.1, 13.1], "RPBE": [-0.11, 0.0, 13.0, 13.1, 13.1], "log10_prefactor": 13.9}]}]}, "competing_reactions": {"fastest_steps_of_each_reactant_and_ligand": {"Ni(Me-amd)2*": [{"step": "Ni(Me-amd)2* → Ni(Me-amd)* + Me-amd*", "values": "as above"}, {"step": "Ni(Me-amd)2* + H* → Ni(Me-amd)* + HMe-amd*", "note": "Its top isn't a converged saddle, but is held where a learned potential's was.", "rev-vdW-DF2": [-0.8, 0.8, 5.3, 6.8, 7.7], "r²SCAN+rVV10": [-0.9, 0.96, 3.6, 5.3, 6.5], "optB88-vdW": [-0.8, 0.9, 4.2, 5.8, 7.0], "RPBE": [0.82, 5.1, 6.6, 7.6], "log10_prefactor": 13.8}, {"step": "Ni(Me-amd)2* → Ni(CH3NC(CH3)NCH2)(Me-amd)* + H*", "rev-vdW-DF2": [-0.35, 1.05, 3.6, 5.3, 6.5], "r²SCAN+rVV10": [-0.44, 1.19, 2.1, 4.1, 5.5], "optB88-vdW": [-0.42, 0.99, 4.2, 5.8, 6.9], "RPBE": [1.11, 3.0, 4.8, 6.1], "bonds_at_the_saddle": "C–H 2.10 Å", "log10_prefactor": 14.5}, {"step": "Ni(Me-amd)2* → Ni(Me-amd)2(g)", "rev-vdW-DF2": [4.97, 4.97, -30.0, -21.0, -14.7], "r²SCAN+rVV10": [5.52, 5.52, -35.8, -25.8, -18.8], "optB88-vdW": [4.86, 4.86, -28.9, -20.1, -13.9], "RPBE": [2.9, 2.9, -8.0, -2.8, 0.8], "log10_prefactor": 22.7}], "SiH3Cl*": [{"step": "SiH3Cl* → SiH2Cl* + H*", "values": "as above"}, {"step": "SiH3Cl* → SiH3* + Cl*", "rev-vdW-DF2": [-0.5, 0.23, 10.2, 10.6, 10.9], "r²SCAN+rVV10": [-0.6, 0.19, 10.6, 10.9, 11.1], "optB88-vdW": [-0.55, 0.27, 9.7, 10.2, 10.5], "RPBE": [-0.48, 0.36, 8.8, 9.4, 9.9], "bonds_at_the_saddle": "Si–Cl 2.54 Å", "log10_prefactor": 12.6}, {"step": "SiH3Cl* → SiH3Cl(g)", "rev-vdW-DF2": [0.96, 0.96, 6.7, 8.4, 9.6], "r²SCAN+rVV10": [1.14, 1.14, 4.7, 6.8, 8.2], "optB88-vdW": [0.85, 0.85, 7.9, 9.4, 10.4], "RPBE": [0.22, 0.22, 13.0, 13.1, 13.1], "log10_prefactor": 16.8}], "Me-amd*": [{"step": "Me-amd* → CH3NC(CH3)NCH2* + H*", "values": "as above"}]}, "the_precursor_alone": {"gases_given_off_less_taken_up_per_nm2": {"CH3NC(CH3)NCH2(g)": 16000, "Ni(Me-amd)2(g)": -8200, "H2(g)": 8000, "HMe-amd(g)": 260, "CH3CN(g)": 3.2, "CH3CHNCH3(g)": 2.1, "NH3(g)": 1.9}, "left_on_each_nm2": {"Ni*": 7.0, "N*": 3.2, "C2*": 1.1, "C*": 0.58, "CH*": 0.11}, "one_of_its_routes": "Ni(Me-amd)2(g) → Ni(s) + 2 CH3NC(CH3)NCH2(g) + H2(g)", "steps": [{"step": "Ni(Me-amd)2(g) → Ni(Me-amd)2*", "values": "as above"}, {"step": "Ni(Me-amd)2* → Ni(Me-amd)* + Me-amd*", "values": "as above"}, {"step": "Ni(Me-amd)* → Ni(CH3NC(CH3)NCH2)* + H*", "times": "2", "rev-vdW-DF2": [-0.53, 1.17, 1.7, 3.6, 4.9], "r²SCAN+rVV10": [-0.65, 1.28, 0.6, 2.7, 4.2], "optB88-vdW": [-0.54, 1.24, 0.9, 3.0, 4.4], "RPBE": [-0.56, 1.35, -0.2, 2.0, 3.6], "bonds_at_the_saddle": "C–H 1.67 Å", "log10_prefactor": 13.9}, {"step": "Ni(CH3NC(CH3)NCH2)* → Ni* + CH3NC(CH3)NCH2*", "times": "2", "note": "Its lowest proposed path had no saddle. Any further barrier is the height of a pose on that path over the lowest one.", "rev-vdW-DF2": [-0.06, 7.8, 8.5, 9.0], "r²SCAN+rVV10": [-0.12, 0.4, 7.5, 8.3, 8.8], "optB88-vdW": [-0.05, 0.36, 8.0, 8.6, 9.1], "RPBE": [0.06, 0.48, 6.7, 7.6, 8.2], "log10_prefactor": 11.8}, {"step": "Ni* + Me-amd* → Ni(Me-amd)*", "rev-vdW-DF2": [0.24, 5.3, 6.7, 7.6], "r²SCAN+rVV10": [0.26, 0.9, 3.5, 5.2, 6.4], "optB88-vdW": [0.26, 5.4, 6.8, 7.7], "RPBE": [0.3, 0.69, 5.9, 7.1, 8.0], "bonds_at_the_saddle": "Ni–N 3.67 Å", "log10_prefactor": 13.1}, {"step": "CH3NC(CH3)NCH2* → CH3NC(CH3)NCH2(g)", "times": "2", "values": "as above"}, {"step": "2 H* → H2*", "values": "as above"}, {"step": "H2* → H2(g)", "values": "as above"}, {"step": "Ni* → Ni(s)", "values": "as above"}]}, "by_thermodynamics": {"Ni(Me-amd)2": {"reaction": "23 NiSi(s) + Ni(Me-amd)2(g) → 12 Ni2Si(s) + Si3N4(s) + 8 SiC(s) + 9 H2(g)", "electronic energy, and free energy at 200, 300 and 400 °C with each gas at 1 bar, in eV": {"rev-vdW-DF2": [-8.22, -13.68, -14.43, -15.18], "r²SCAN+rVV10": [-9.9, -15.35, -16.11, -16.86], "optB88-vdW": [-9.29, -14.75, -15.51, -16.26], "RPBE": [-4.71, -10.17, -10.93, -11.68]}}, "SiH3Cl": {"reaction": "3/4 NiSi(s) + SiH3Cl(g) → 3/4 NiSi2(s) + 1/4 SiCl4(g) + 3/2 H2(g)", "electronic energy, and free energy at 200, 300 and 400 °C with each gas at 1 bar, in eV": {"rev-vdW-DF2": [-0.2, -0.54, -0.6, -0.66], "r²SCAN+rVV10": [-0.25, -0.59, -0.65, -0.71], "optB88-vdW": [-0.09, -0.43, -0.49, -0.55], "RPBE": [-0.02, -0.36, -0.42, -0.48]}}}, "decomposition_in_the_gas": {"method": "Single points in Gaussian bases in our DFT code, on PBE0-D3(BJ) structures, for the single steps that a search with the learned potential OrbMol-v2 found likeliest. Saddles have transition-state theory's rates, and bonds that break without one a ceiling, from rejoining at every collision. Surfaces, chains and routes of several steps aren't counted, and can be far faster. Against 5 measured rates of silanes' and aluminium alkyls' eliminations at high pressure, the rates were off by a mean factor of 18.1 in ωB97M-V, 19.8 in PBE0-D3(BJ) and 86.0 in r²SCAN-D4. So ωB97M-V missed our pass mark (tenfold, with differences under 50% off and 85% right in sign). No transition metal's rate was checked, nor the slowing at low pressure. These rates aren't in the simulation.", "Ni(Me-amd)2": {"fastest_at_400_°C": "Ni(Me-amd)2 → NiH(Me-amd) + CH3NC(CH3)NCH2", "doubts": ["Some of these results are doubtful; see the notes after them."], "log10 of a ceiling on the calculated channels' forward rate per second at 200, 300 and 400 °C": {"ωB97M-V": [-7.4, -2.3, 1.3], "PBE0-D3(BJ)": [-8.8, -3.4, 0.4], "r²SCAN-D4": [-7.5, -3.5, -0.3], "ωB97M(2)": [-10.5, -4.7, -1.8], "CCSD(T)": [-9.3, -5.1, -1.8]}, "notes_on_the_results": {"doubts": ["The fastest channel, Ni(Me-amd)2 → NiH(Me-amd) + CH3NC(CH3)NCH2, needs a change of spin, so its real rate may be lower by many powers of ten.", "ωB97M-V's energy of Ni(Me-amd)2 → NiH(Me-amd) + CH3NC(CH3)NCH2 is 43 kJ/mol below CCSD(T)'s 326 (both electronic), so the main value is unsure.", "The energy of Ni(Me-amd)2 → NiH(Me-amd) + CH3NC(CH3)NCH2 by ωB97M(2) lies 43 kJ/mol outside the other functionals' 283 to 305 (all electronic). Either side may be wrong."]}}, "SiH3Cl": {"fastest_at_400_°C": "SiH3Cl → SiHCl + H2", "log10 of the calculated channels' forward rate per second at 200, 300 and 400 °C": {"ωB97M-V": [-16.1, -11.2, -7.7], "PBE0-D3(BJ)": [-14.9, -10.2, -6.9], "r²SCAN-D4": [-14.4, -9.8, -6.6], "ωB97M(2)": [-17.2, -12.1, -8.5], "CCSD(T)": [-16.5, -11.5, -8.0]}}}}, "one_simulated_cycle": {"about": "Only the largest amounts are given.", "doses": [{"dose": "Ni(Me-amd)2", "gases_given_off_less_taken_up": {"SiCl2(g)": 1.8, "H2(g)": 0.58, "HMe-amd(g)": 0.14}, "left_after_its_purge": {"CH2*": 3.6, "SiN(C(CH3)(NCH3))(CH3)*": 2.0, "H*": 1.5, "CH3NC(CH3)N*": 0.77}, "change_in_solids": {"NiSi(s)": 1.7, "NiSi2(s)": -0.064}}, {"dose": "SiH3Cl", "gases_given_off_less_taken_up": {"H2(g)": 10, "SiH3Cl(g)": -6.5, "CH3NC(CH3)NCH2(g)": 1.5, "SiCl2(g)": 1.4, "HMe-amd(g)": 0.5, "HCl(g)": 0.055, "CH3CHNCH3(g)": 0.0098}, "left_after_its_purge": {"SiCl*": 6.1, "CH2*": 3.6, "H*": 1.7, "CH3NC(CH3)N*": 0.77}, "change_in_solids": {"NiSi2(s)": 1.7, "NiSi(s)": -1.7}}]}, "simulated_window_up_to_400_°C": {"rev-vdW-DF2": "none", "r²SCAN+rVV10": "none", "optB88-vdW": "none", "RPBE": "none", "agreement": "No functional has one.", "rev-vdW-DF2, if every adsorbate crowds every other": "none", "rev-vdW-DF2, if a metal atom can join or leave the film with one halogen, as at a kink": "none", "self-limited growth, without the window's other conditions": {"rev-vdW-DF2": "50 to 200 °C", "r²SCAN+rVV10": "100 to 225 °C", "optB88-vdW": "75 to 150 °C", "RPBE": "75 to 150 °C"}}}